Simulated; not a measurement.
{"case": "Bi in place of Si at the interface of MoSi₂(110) on Si(111)", "method": "The results below are calculated by density functional theory, and not measured. Each follows the name of its functional. The learned potential PET-MAD relaxed 221 starting structures. From its lowest and displacements of the best, r²SCAN in our DFT code (PAW, 500 eV, Gaussian smearing of 0.1 eV) relaxed 32 to 0.02 eV/Å on a shifted 3×3 k-mesh, and gave the listed sites' values on 6×6. The slab has a dipole correction. Its two ends are held, at the distance that PET-MAD's relaxation or else the clean cell gave, unless r²SCAN's stress across it was over 0.3 GPa and so reset that. HSE06, also in our DFT code, ran on the whole cell at r²SCAN's structures. Its value is its difference from r²SCAN on 4×4, added to r²SCAN's. Taking that on 3×3 instead moves the energies and shifts that are given by up to 0.02 eV. For 3 of HSE06's sites our DFT code warned that a state with a gap or unpaired electrons might lie lower, which wasn't pursued. Band edges are the bulk crystal's in the same functional, placed in the cell by the potential at its atoms. For the lower density, only each region's lowest site, and any undistorted rival of a distorted one, were relaxed again by r²SCAN in a wider cell, with spin where they had it and values on 3×3. The meshes leave a change of under about 0.03 eV between the densities unresolved. A site has spin only where a moment is given. Nothing has spin–orbit coupling.", "check_against_measurements": "This method failed its check against measurements: r²SCAN missed 14 segregation and partition energies at silicides and germanides by 0.46 eV (root mean square), against 0.28 eV for guessing zero, though nearly all of those rest on one study each and about half weren't at equilibrium. Its shifts at the lowest site missed 22 measured changes in the effective barrier, mostly at unknown densities of dopant, by 0.26 eV, against 0.29 eV for guessing no change, and had the right sign for only 11 of the 15 that were 0.1 eV or more. No measurement tested the segregation energy from the semiconductor's interior, which site is lowest, the barriers themselves, or any value in HSE06 or at the lower density.", "numerical_checks": "In 24 cases at contacts, r²SCAN single points in VASP came within 0.08 eV of our DFT code's for one segregation energy each and any shift, and a finer k-mesh moved those by up to 0.04 eV. A longer search found no lower site for that energy but for a form of Se in Si that only a dense sheet can take. A slab thinner by a fifth moved four dopants' energies at one contact by up to 0.07 eV from the semiconductor's interior and 0.13 eV from the metal's.", "limits": "This is one ordered interface at 0 K, with one dopant atom in each cell. It has no steps, dislocations, vacancies, clusters or second phases, which can dominate a real sample, and nothing tests whether so much of the dopant would dissolve.", "interface": "Calculated figures here are r²SCAN's, unless another method is named. MoSi₂ (C11b, space group I4/mmm, with a = 3.20 and c = 7.82 Å before straining) is laid with its (110) face on Si(111), and its [0 0 1] direction along the semiconductor's [1 −1 0]. The semiconductor has r²SCAN's own lattice, and the contact is strained to fit it, by −1.5% along that direction and −1.8% across it. That leaves it under a mean compression of 7.0 GPa, which a relaxed film lacks. That stress raises a dopant's energy inside the contact by about 0.22 eV for each 5 Å³ that it adds, and does the opposite for one that shrinks the crystal. This orientation was picked because it fits a small cell, and needn't be the one in which a real film grows. The Si ends in a plane of 4 Si. The next plane has 4 Si, and the one over it 6 Si and 3 Mo. At the interface, 4 Si lie off the contact's own sites, and are counted with it. The bonds from the semiconductor to the contact, up to 1.2 times the sum of the covalent radii, are 4 Si–Si of 2.34 to 2.37 Å. The slab has 29 Å of the semiconductor under 16 Å of the contact. The contact's far face is held on the strained crystal's sites, and is bare. Hydrogen closes every bond of the semiconductor's far face. The learned potential PET-MAD searched over where each crystal ends and how the two lie, with single atoms of Mo and Si added or removed, and r²SCAN relaxed 8 of its lowest structures. The lowest of those was taken. Short anneals with that potential then found no lower arrangement of the same atoms, and in r²SCAN another is only 0.05 eV higher. The search may have missed a lower structure, and kept only abrupt ones, so any mixing or further reaction of the two crystals is left out. The structure wasn't compared with a measured one.", "definitions": "The segregation energy is that of the cell with Bi on the lowest site found at the interface, less that with it on the lowest found in one side's interior, both in place of Si. It is negative where the dopant prefers the interface, which reaches from about 4.5 Å under the boundary to 4.2 Å over it. The boundary is the height at which Si, below, meets MoSi₂. The energies in sites count from that lowest site at the interface. Every cell is neutral and has one dopant, so in an interior too the dopants form a sheet. Its carriers can pass to the other side, 1 to 2 nm away, so that reference isn't a bulk crystal's at a set Fermi level. The shift is the doped cell's barrier for electrons less the clean cell's, from the electrostatic potential at the deep atoms of each side, so that it includes any band bending in the first 1 to 2 nm. The barrier for holes changes by as much the other way. A barrier lies between the Fermi level and a band edge of bulk Si, and is negative where the Fermi level is in that band. Bi was also tried in place of Mo or as an interstitial, with DFT only where the potential put that near the lowest. Sites that replace different atoms are compared at the chemical potentials that the crystals Si and MoSi₂ set.", "warnings": ["Some of these results are doubtful; see the notes after them."], "dopant_density_in_1e14_per_cm2": 1.95, "segregation_energy_eV": {"from the interior of Si": {"r2SCAN": -1.05, "HSE06": -1.08}, "from the interior of MoSi₂": {"r2SCAN": -3.95, "HSE06": -3.84}}, "electron_barrier_shift_eV": {"r2SCAN": -0.12, "HSE06": -0.16}, "lowest_site_at_the_interface": {"relaxed_in": "r2SCAN", "place": "the first atomic layer of MoSi₂", "sort": "in place of Si", "height_over_the_boundary_A": 0.7, "neighbours": "1 Si at 2.60 Å and 1 Mo at 2.73 Å", "replaces_atom": 78}, "partition_energy_eV": {"inside MoSi₂ less inside Si": {"r2SCAN": 2.9, "HSE06": 2.76}}, "barriers_eV": {"r2SCAN": {"clean": {"for electrons": 0.31, "for holes": 0.47}, "doped": {"for electrons": 0.19, "for holes": 0.59}}, "HSE06": {"clean": {"for electrons": 0.44, "for holes": 0.71}, "doped": {"for electrons": 0.28, "for holes": 0.87}}}, "at_a_lower_density_in_r2SCAN": {"dopant_density_in_1e14_per_cm2": 0.49, "segregation_energy_eV": {"from the interior of Si": -0.91, "from the interior of MoSi₂": -3.72}, "electron_barrier_shift_eV": -0.06, "neighbours_at_the_interface": "3 Si at 2.58 to 2.91 Å and 1 Mo at 2.71 Å"}, "sites": [{"relaxed_in": "r2SCAN", "place": "the interior of Si", "sort": "in place of Si", "height_over_the_boundary_A": -14.5, "neighbours": "4 Si at 2.62 to 2.65 Å", "replaces_atom": 36, "counts_as_the_interface": false, "energy_eV": {"r2SCAN": 1.05, "HSE06": 1.08}, "raises_the_upper_ends_levels_against_the_lowers_by_eV": {"r2SCAN": 0.37}}, {"relaxed_in": "r2SCAN", "place": "the sixth atomic layer of Si", "sort": "in place of Si", "height_over_the_boundary_A": -8.2, "neighbours": "4 Si at 2.62 to 2.66 Å", "replaces_atom": 49, "counts_as_the_interface": false, "energy_eV": {"r2SCAN": 0.99}, "raises_the_upper_ends_levels_against_the_lowers_by_eV": {"r2SCAN": 0.32}}, {"relaxed_in": "r2SCAN", "place": "the third atomic layer of Si", "sort": "in place of Si", "height_over_the_boundary_A": -4.1, "neighbours": "4 Si at 2.62 to 2.68 Å", "replaces_atom": 75, "counts_as_the_interface": true, "energy_eV": {"r2SCAN": 0.87, "HSE06": 0.89}, "electron_barrier_shift_eV": {"r2SCAN": -0.29, "HSE06": -0.4}}, {"relaxed_in": "r2SCAN", "place": "the first atomic layer of Si", "sort": "in place of Si", "height_over_the_boundary_A": -0.7, "neighbours": "4 Si at 2.64 to 2.83 Å", "replaces_atom": 77, "moved_off_that_site_A": 0.6, "counts_as_the_interface": true, "energy_eV": {"r2SCAN": 0.39}, "electron_barrier_shift_eV": {"r2SCAN": -0.08}}, {"relaxed_in": "r2SCAN", "place": "the first atomic layer of MoSi₂", "sort": "in place of Si", "height_over_the_boundary_A": 0.7, "neighbours": "1 Si at 2.60 Å and 1 Mo at 2.73 Å", "replaces_atom": 78, "counts_as_the_interface": true, "energy_eV": {"r2SCAN": 0.0, "HSE06": 0.0}, "electron_barrier_shift_eV": {"r2SCAN": -0.12, "HSE06": -0.16}}, {"relaxed_in": "r2SCAN", "place": "the first atomic layer of MoSi₂", "sort": "in place of Si", "height_over_the_boundary_A": 0.8, "neighbours": "1 Si at 2.58 Å and 1 Mo at 2.71 Å", "replaces_atom": 78, "moved_off_that_site_A": 1.1, "counts_as_the_interface": true, "energy_eV": {"r2SCAN": 0.15, "HSE06": 0.15}, "electron_barrier_shift_eV": {"r2SCAN": -0.19, "HSE06": -0.24}}, {"relaxed_in": "r2SCAN", "place": "the first atomic layer of MoSi₂", "sort": "in place of Si", "height_over_the_boundary_A": 0.8, "neighbours": "4 Si at 2.64 to 2.88 Å and 2 Mo at 3.06 to 3.15 Å", "replaces_atom": 83, "counts_as_the_interface": true, "energy_eV": {"r2SCAN": 0.31}, "electron_barrier_shift_eV": {"r2SCAN": -0.14}}, {"relaxed_in": "r2SCAN", "place": "the first atomic layer of MoSi₂", "sort": "in place of Si", "height_over_the_boundary_A": 0.9, "neighbours": "3 Si at 2.62 to 2.66 Å and 2 Mo at 3.05 to 3.15 Å", "replaces_atom": 73, "counts_as_the_interface": true, "energy_eV": {"r2SCAN": 0.31}, "electron_barrier_shift_eV": {"r2SCAN": -0.1}}, {"relaxed_in": "r2SCAN", "place": "the interior of MoSi₂", "sort": "in place of Si", "height_over_the_boundary_A": 7.6, "neighbours": "5 Mo at 2.61 to 2.74 Å and 5 Si at 2.65 to 2.83 Å", "replaces_atom": 105, "counts_as_the_interface": false, "energy_eV": {"r2SCAN": 3.95, "HSE06": 3.84}, "raises_the_upper_ends_levels_against_the_lowers_by_eV": {"r2SCAN": 0.11}}, {"relaxed_in": "r2SCAN", "place": "the interior of MoSi₂", "sort": "in place of Si", "height_over_the_boundary_A": 9.9, "neighbours": "5 Mo at 2.62 to 2.74 Å and 5 Si at 2.66 to 2.77 Å", "replaces_atom": 141, "counts_as_the_interface": false, "energy_eV": {"r2SCAN": 4.01}}], "change_in_an_electrons_potential_energy": {"about": "In r²SCAN, with the dopant on that lowest site: the median over the other atoms in slices of 4 Å, against the deep atoms of Si.", "height_over_the_boundary_A": [-30, -27, -23, -18, -14, -10, -6, -2, 3, 6, 10, 13, 17], "eV": [0.0, 0.0, 0.0, 0.0, 0.0, 0.0, -0.02, -0.1, -0.02, 0.08, 0.11, 0.13, 0.13]}, "structures": {"about": "Cartesian positions in Å, both relaxed in r²SCAN. The doped one has the lowest site at the interface, and began from PET-MAD's relaxed structure. Atoms count from 1.", "cell": [[7.6993, 0.0, 0.0], [-3.8496, 6.6678, 0.0], [0.0, 0.0, 61.3805]], "boundary_z": 38.17, "held_atoms": [1, 2, 8, 9, 15, 16, 22, 23, 29, 30, 31, 32, 122, 123, 124, 125, 126, 127, 134, 135, 136, 137, 138, 139, 146, 147, 148, 149, 150, 151], "clean": ["Si -1.913 3.330 7.995", "Si 0.012 4.442 8.755", "Si 0.013 4.442 11.109", "Si 1.937 5.554 11.895", "Si 1.938 5.554 14.252", "Si -3.837 6.665 15.038", "Si -3.837 6.665 17.395", "Si -3.837 6.664 7.995", "Si 1.937 1.108 8.755", "Si 1.938 1.108 11.109", "Si 3.862 2.220 11.895", "Si 3.862 2.220 14.252", "Si -1.913 3.331 15.038", "Si -1.912 3.331 17.395", "Si 1.937 3.331 7.995", "Si 3.862 4.442 8.755", "Si 3.862 4.442 11.109", "Si -1.912 5.553 11.896", "Si -1.912 5.554 14.252", "Si 0.012 6.665 15.037", "Si 0.013 6.665 17.394", "Si 0.012 6.664 7.995", "Si 5.787 1.108 8.755", "Si 5.787 1.108 11.109", "Si 0.012 2.220 11.896", "Si 0.013 2.220 14.252", "Si 1.937 3.331 15.037", "Si 1.938 3.332 17.394", "H -1.912 3.331 6.500", "H -3.838 6.665 6.500", "H 1.937 3.331 6.500", "H 0.012 6.664 6.500", "Si 1.937 1.109 18.180", "Si 1.937 1.109 20.537", "Si 3.861 2.221 21.324", "Si 3.861 2.221 23.682", "Si -1.913 3.333 24.465", "Si -1.913 3.332 26.822", "Si 0.010 4.443 27.612", "Si 0.007 4.442 29.970", "Si 1.933 5.554 30.750", "Si 0.013 4.443 18.180", "Si 0.013 4.444 20.537", "Si 1.937 5.555 21.326", "Si 1.937 5.555 23.684", "Si -3.836 6.668 24.465", "Si -3.834 6.669 26.821", "Si 1.937 1.111 27.620", "Si 1.939 1.112 29.983", "Si 3.874 2.230 30.744", "Si 5.786 1.109 18.181", "Si 5.787 1.109 20.539", "Si 0.012 2.221 21.322", "Si 0.012 2.222 23.679", "Si 1.936 3.332 24.469", "Si 1.935 3.332 26.827", "Si 3.861 4.447 27.604", "Si 3.860 4.449 29.958", "Si -1.918 5.552 30.759", "Si 3.862 4.443 18.181", "Si 3.862 4.443 20.538", "Si -1.912 5.555 21.322", "Si -1.912 5.555 23.679", "Si 0.010 6.666 24.469", "Si 0.010 6.666 26.826", "Si 5.788 1.109 27.604", "Si 5.788 1.107 29.958", "Si 0.004 2.220 30.759", "Si 1.926 5.549 33.108", "Si 3.847 6.659 33.900", "Si 3.828 6.648 36.260", "Si 1.901 1.090 37.035", "Si 1.814 1.041 39.370", "Si 3.888 2.237 33.097", "Si -1.900 3.342 33.954", "Si -1.870 3.360 36.341", "Si 0.089 4.489 37.022", "Si 0.839 4.923 39.224", "Si -1.922 5.551 33.118", "Si 3.850 0.017 33.863", "Si 3.852 0.022 36.209", "Si 5.766 1.119 37.038", "Si 5.551 0.653 39.332", "Si 0.002 2.217 33.118", "Si 1.945 3.314 33.862", "Si 1.949 3.313 36.208", "Si 3.854 4.425 37.037", "Si 3.348 4.470 39.333", "Mo 3.651 2.101 41.125", "Si 0.976 6.480 41.372", "Si 2.255 4.263 41.372", "Mo 5.531 3.187 43.516", "Si 6.825 0.958 43.441", "Si 4.248 5.422 43.442", "Mo -0.229 4.306 45.781", "Si 1.061 2.067 45.776", "Si -1.523 6.543 45.776", "Mo -0.219 4.312 41.411", "Si 0.972 2.150 41.175", "Si -1.497 6.425 41.176", "Mo 1.708 5.424 43.544", "Si 3.007 3.172 43.493", "Si 4.256 1.008 43.493", "Mo 3.632 6.535 45.767", "Si 4.909 4.299 45.766", "Si 6.182 2.091 45.766", "Mo 3.594 6.514 41.117", "Si 4.988 4.286 41.163", "Si 6.212 2.166 41.162", "Mo 1.692 0.970 43.429", "Si -0.880 5.413 43.540", "Si 0.402 3.188 43.540", "Mo 3.610 2.077 45.772", "Si 1.062 6.522 45.786", "Si 2.334 4.316 45.786", "Mo 1.698 5.418 48.053", "Si 2.986 3.185 48.056", "Si 4.257 0.983 48.056", "Mo 3.622 6.529 50.330", "Si 4.912 4.296 50.329", "Si 6.182 2.094 50.328", "Mo 1.698 0.973 52.604", "Si -0.863 5.409 52.604", "Si 0.409 3.205 52.604", "Mo 3.623 2.084 54.880", "Si 1.062 6.520 54.880", "Si 2.334 4.316 54.880", "Mo 1.697 0.973 48.056", "Si -0.865 5.408 48.056", "Si 0.407 3.204 48.056", "Mo 3.623 2.084 50.331", "Si 1.063 6.519 50.331", "Si 2.333 4.317 50.331", "Mo 5.548 3.196 52.604", "Si 6.837 0.963 52.604", "Si 4.259 5.428 52.604", "Mo -0.227 4.307 54.880", "Si 1.062 2.075 54.880", "Si -1.516 6.539 54.880", "Mo 5.544 3.194 48.049", "Si 6.837 0.962 48.048", "Si 4.257 5.429 48.048", "Mo -0.227 4.307 50.329", "Si 1.062 2.073 50.331", "Si -1.517 6.540 50.331", "Mo 1.698 5.418 52.604", "Si 2.987 3.186 52.604", "Si 4.259 0.983 52.604", "Mo 3.623 6.529 54.880", "Si 4.912 4.297 54.880", "Si 6.184 2.094 54.880"], "doped": ["Si -1.913 3.330 7.791", "Si 0.012 4.442 8.550", "Si -0.004 4.432 10.905", "Si 1.919 5.543 11.693", "Si 1.907 5.535 14.050", "Si -3.870 6.646 14.837", "Si -3.883 6.638 17.195", "Si -3.837 6.664 7.791", "Si 1.937 1.108 8.550", "Si 1.921 1.098 10.905", "Si 3.844 2.209 11.692", "Si 3.831 2.201 14.048", "Si -1.946 3.312 14.835", "Si -1.959 3.304 17.193", "Si 1.937 3.331 7.791", "Si 3.862 4.442 8.550", "Si 3.846 4.433 10.905", "Si -1.931 5.543 11.693", "Si -1.943 5.535 14.050", "Si -0.021 6.646 14.835", "Si -0.034 6.638 17.193", "Si 0.012 6.664 7.791", "Si 5.787 1.108 8.550", "Si 5.771 1.099 10.905", "Si -0.006 2.209 11.693", "Si -0.018 2.201 14.050", "Si 1.904 3.312 14.835", "Si 1.892 3.304 17.193", "H -1.912 3.331 6.296", "H -3.838 6.665 6.296", "H 1.937 3.331 6.296", "H 0.012 6.664 6.296", "Si 1.889 1.081 17.981", "Si 1.876 1.073 20.339", "Si 3.798 2.183 21.130", "Si 3.785 2.175 23.490", "Si -1.990 3.286 24.274", "Si -2.003 3.279 26.633", "Si -0.084 4.388 27.436", "Si -0.098 4.379 29.803", "Si 1.832 5.493 30.580", "Si -0.036 4.414 17.977", "Si -0.049 4.406 20.333", "Si 1.872 5.516 21.123", "Si 1.858 5.508 23.480", "Si -3.916 6.619 24.254", "Si -3.930 6.612 26.606", "Si 1.835 1.050 27.407", "Si 1.819 1.041 29.763", "Si 3.754 2.158 30.489", "Si 5.738 1.081 17.981", "Si 5.724 1.073 20.339", "Si -0.052 2.185 21.122", "Si -0.065 2.177 23.479", "Si 1.855 3.286 24.274", "Si 1.841 3.279 26.634", "Si 3.766 4.396 27.404", "Si 3.752 4.393 29.759", "Si -2.033 5.494 30.579", "Si 3.814 4.414 17.981", "Si 3.800 4.406 20.339", "Si -1.975 5.516 21.122", "Si -1.987 5.507 23.479", "Si -0.068 6.617 24.274", "Si -0.081 6.608 26.634", "Si 5.699 1.049 27.405", "Si 5.689 1.038 29.759", "Si -0.100 2.147 30.580", "Si 1.818 5.485 32.948", "Si 3.730 6.590 33.787", "Si 3.705 6.575 36.180", "Si 1.789 1.023 36.947", "Si 1.801 1.035 39.327", "Si 3.747 2.154 32.820", "Si -2.065 3.246 33.684", "Si -2.137 3.202 36.041", "Si -0.174 4.335 36.471", "Bi 0.642 4.809 38.889", "Si -2.049 5.490 32.946", "Si 3.732 -0.030 33.663", "Si 3.709 -0.030 36.014", "Si 5.622 1.030 36.951", "Si 5.472 0.899 39.339", "Si -0.113 2.135 32.947", "Si 1.847 3.233 33.664", "Si 1.837 3.213 36.015", "Si 3.711 4.341 36.951", "Si 3.524 4.281 39.340", "Mo 3.664 2.108 41.092", "Si 1.026 6.496 41.355", "Si 2.294 4.298 41.354", "Mo 5.550 3.198 43.507", "Si 6.847 0.968 43.435", "Si 4.267 5.435 43.435", "Mo -0.214 4.315 45.780", "Si 1.077 2.075 45.781", "Si -1.509 6.552 45.781", "Mo -0.201 4.323 41.441", "Si 1.019 2.157 41.185", "Si -1.467 6.463 41.186", "Mo 1.730 5.437 43.544", "Si 3.023 3.188 43.486", "Si 4.276 1.013 43.488", "Mo 3.648 6.544 45.766", "Si 4.923 4.307 45.765", "Si 6.197 2.099 45.765", "Mo 3.606 6.522 41.094", "Si 5.030 4.319 41.167", "Si 6.258 2.185 41.170", "Mo 1.714 0.983 43.428", "Si -0.861 5.429 43.552", "Si 0.426 3.197 43.552", "Mo 3.626 2.086 45.771", "Si 1.077 6.532 45.783", "Si 2.352 4.324 45.783", "Mo 1.708 5.424 48.052", "Si 2.997 3.191 48.055", "Si 4.267 0.989 48.054", "Mo 3.627 6.532 50.330", "Si 4.917 4.299 50.328", "Si 6.188 2.097 50.328", "Mo 1.698 0.973 52.604", "Si -0.863 5.409 52.604", "Si 0.409 3.205 52.604", "Mo 3.623 2.084 54.881", "Si 1.062 6.520 54.881", "Si 2.334 4.316 54.881", "Mo 1.708 0.979 48.058", "Si -0.854 5.415 48.057", "Si 0.418 3.209 48.057", "Mo 3.628 2.087 50.331", "Si 1.068 6.522 50.330", "Si 2.339 4.320 50.330", "Mo 5.548 3.196 52.604", "Si 6.837 0.963 52.604", "Si 4.259 5.428 52.604", "Mo -0.227 4.307 54.881", "Si 1.062 2.075 54.881", "Si -1.516 6.539 54.881", "Mo 5.555 3.200 48.048", "Si 6.848 0.968 48.047", "Si 4.268 5.435 48.047", "Mo -0.222 4.310 50.329", "Si 1.067 2.077 50.331", "Si -1.512 6.543 50.331", "Mo 1.698 5.418 52.604", "Si 2.987 3.186 52.604", "Si 4.259 0.983 52.604", "Mo 3.623 6.529 54.881", "Si 4.912 4.297 54.881", "Si 6.184 2.094 54.881"]}, "notes_on_the_results": {"warnings": ["On some of the other sites r²SCAN's Fermi level reaches a band edge, which limits their shifts.", "In r²SCAN the fit leaves MoSi₂ under a mean pressure of 7.0 GPa, which can move a misfitting dopant's energy there by tenths of an eV from a relaxed film's.", "In r²SCAN the segregation energy from MoSi₂ changes by +0.23 eV at the lower density, so the main value isn't a lone dopant's."]}, "run_times": ["r²SCAN relaxation in our DFT code, 34 runs (151 to 152 atoms): 155 to 403 s each on 16 vCPUs (AMD EPYC).", "search of the dopant's sites with the learned potential PET-MAD (151 atoms): 359 s on 16 vCPUs (Intel Xeon).", "r²SCAN single point in our DFT code, 27 runs (2 to 151 atoms): 3 to 698 s each on 16 vCPUs (AMD EPYC).", "HSE06 single point in our DFT code, 12 runs (151 atoms): 183 to 497 s each on 32 vCPUs (AMD EPYC).", "r²SCAN relaxation in our DFT code, 4 runs (604 atoms): 626 to 1,228 s each on 60 vCPUs (Intel Xeon).", "r²SCAN single point in our DFT code, 4 runs (604 atoms): 252 to 1,444 s each on 60 vCPUs (AMD EPYC, Intel Xeon).", "r²SCAN band edges of a bulk crystal in our DFT code, 2 runs (2 atoms): 5 s each on 16 vCPUs (AMD EPYC).", "HSE06 band edges of a bulk crystal in our DFT code (2 atoms): 7 s on 16 vCPUs (AMD EPYC)."]}